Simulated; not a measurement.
{"compound": "Gd(iPr-guan)3", "formula": "C27H60GdN9", "g_per_mol": 668.1, "ligands_with_charges_guessed_from_their_bond_lengths": {"iPr-guan": "CC(C)N=C(N(C)C)[N-]C(C)C, bound by 2 N"}, "crystal": "The start is a measured structure (at 113 K, Andrian P. Milanov et al., 2008, doi:10.1021/ic801432b; COD 4306611). As it's used here, it's in P-1 and is made of molecules, with 2 C27H60GdN9 in a primitive cell.", "method": "Plane-wave PAW DFT in VASP 6.6.1, at 520 eV, without spin–orbit coupling. rev-vdW-DF2 relaxed the crystal, with its cell and in its starting symmetry unless a mode at Γ proved clearly unstable, and the free molecule. r²SCAN-D4, r²SCAN+rVV10 and, in all but the dearest crystals, PBE0-D4 are single points on those structures. The compound is taken to stay this crystal and to evaporate whole: melting, other crystal forms, the loss of a ligand and decomposition weren't calculated, so a value doesn't show that it can be sublimed. Each molecule is in a cube that keeps it over 9 Å from its images, with a dipole correction. The crystal's k-mesh is 2×2×1 for its energies, in a primitive cell of 10.5×11.2×15.9 Å, and repeats over at least 10.5 Å for its relaxation. PBE0's exact exchange is cut off at 7 Å in both phases. No larger or smaller molecule was tried in the vapour. Every method shares rev-vdW-DF2's harmonic vibrations. The crystal has no thermal expansion or disorder, which overstates the entropy of sublimation and the pressure. The gas is ideal, with one conformer and any mirror image. Above its melting point the real pressure is the liquid's, which is lower. The vibrations come from finite differences, of 0.015 Å in the gas and 0.015 Å in the crystal, in a cell of 194 atoms at one k-point, with Phonopy and no dipole–dipole correction. Imaginary modes count as real, and none as under 8 cm⁻¹. By our own approximation, each group that can turn has a weak further spring, so that its entropy tends to a free rotor's and doesn't grow without limit.", "known_errors": ["In a check against measurements, rev-vdW-DF2 met our marks for enthalpies and temperatures, but missed our mark for changes between like compounds. They're mostly halides, carbonyls, cyclopentadienyls and β-diketonates, with no amide or alkoxide. Some vibrations, single points and gases' shapes were redone after its first scores.", "On 69 measured crystals the enthalpy's mean error was 13% in rev-vdW-DF2, 13% in r²SCAN-D4, 19% in r²SCAN+rVV10 and 11% in PBE0-D4, with biases of +8%, +3%, +17% and +3%. Part of that is the measurements', as two of one compound differ by 13% on average, in the 39 that have several. In rev-vdW-DF2 the change between 92 like pairs was off by 14 kJ/mol (81% of its mean size), with the right sign in 40 of the 53 changes of 10 kJ/mol or more.", "On 29, the kelvins at which a measured pressure is reached were off by 8%, 12%, 8% and 12%, in that order of methods, and the pressures by a mean 1.0, 1.6, 1.0 and 1.7 powers of ten. For the 16 metal-organics, hypothetical packings included, log10 of the calculated pressure over the measured one averaged +1.2, +1.9, +0.1 and +2.4, and 9 M(acac)3's entropies of sublimation were 12 to 20% too high, which r²SCAN+rVV10's high enthalpies offset.", "Hypothetical packings were off by 24% in 25 enthalpies and 15% in 6 temperatures, in rev-vdW-DF2. The worst temperature, ZrBr4's, was off by -44%.", "A second DFT program, our DFT code, repeated 44 early crystals' static energies on the same structures. It differed by a mean 1.5% in r²SCAN+rVV10, but was always lower in rev-vdW-DF2: by 4 to 7% for compounds with carbon, and by up to 18% for halides.", "In small crystals, 680 eV (six tested) or finer grids (five) moved the static energies by 0.6% at most. Another 3 Å on the least vacuum and the mesh's least repeat (eleven) moved them by up to 0.3%, or 2% in SbI3. A larger cell for the vibrations moved six crystals' entropies by up to 1.6%, and their lowest optical modes by up to 7%, but in 39 whose first cell had forces of over 0.04 eV/Å it moved the entropy by up to 6%, and in 17 of those a low mode by 10 to 58%. ", "For a random 30 early molecules of over 35 atoms, a longer search of the gas's shapes, from another seed, gained at most 0.6 kJ/mol (0.3% of the static energy). "], "spin": {"net_unpaired_electrons": "0", "about": "No other spin of the crystal's own molecule was calculated. The 4f shell of Gd is held in the core, and isn't counted."}, "sublimation": [{"change": "Gd(iPr-guan)3, crystal → Gd(iPr-guan)3, gas", "static_energy_kJ_per_mol": {"rev-vdW-DF2": 151.1, "r²SCAN-D4": 132.4, "r²SCAN+rVV10": 159.4, "PBE0-D4": 120.2, "range": "39.2 kJ/mol, 28% of their mean size"}, "enthalpy_at_298_K_kJ_per_mol": {"rev-vdW-DF2": 147.7, "r²SCAN-D4": 129.1, "r²SCAN+rVV10": 156.1, "PBE0-D4": 116.8, "range": "39.3 kJ/mol, 29% of their mean size"}, "entropy_at_298_K_and_1_bar_J_per_mol_K": 262, "zero_point_change_kJ_per_mol": -4.2}], "vapour_pressure_over_the_crystal": {"°C": [25, 150, 200, 250], "log10_Pa": {"r²SCAN-D4": [2.7, 4.4, 5.7], "r²SCAN+rVV10": [-8.6, -0.6, 1.4, 3.0], "PBE0-D4": [-1.8, 4.2, 5.7, 6.9]}, "K_at_which_it_is_133_Pa_(1_Torr)": {"rev-vdW-DF2": 467, "r²SCAN-D4": 408, "r²SCAN+rVV10": 494, "PBE0-D4": 369, "range": "125 K, 29% of their mean size"}}, "parts_of_the_first_static_energy_kJ_per_mol": {"parting_the_rigid_molecules_in_rev-vdW-DF2": 160.9, "their_relaxing_in_the_gas_in_rev-vdW-DF2": -9.8, "the_D4_term_of_r²SCAN-D4": 100.7, "the_D4_term_of_PBE0-D4": 154.6}, "in_rev-vdW-DF2": {"mean_bonds_Å": {"measured": {"Gd–N": 2.41}, "relaxed_crystal": {"Gd–N": 2.412}, "gas": {"Gd–N": 2.41}}, "crystal": {"density_g_per_cm3": 1.31, "short_contacts_between_molecules_Å": {"H···H": 2.18, "C···H": 2.76, "C···C": 3.5}, "lowest_optical_modes_at_Γ_cm-1": "24 27 29 31 37 37 38 39 43 45 47 49", "space_group": "P-1", "hall_symbol": "-P 1", "cell_Å_and_degrees": [10.528, 11.237, 15.931, 90.904, 95.697, 115.199], "fractional_sites": "Gd 0.6924 0.8813 0.2412; N 0.7881 0.6600 0.4298; N 0.3067 0.6845 0.0815; N 0.9629 0.2862 0.2272; N 0.7218 0.8311 0.3859; N 0.7720 0.7166 0.2852; N 0.5607 0.7833 0.1068; N 0.4375 0.7841 0.2161; N 0.7485 0.1124 0.2609; N 0.9038 0.0561 0.1997; C 0.6965 0.6081 0.4951; C 0.9049 0.6240 0.4310; C 0.1901 0.7209 0.0818; C 0.2897 0.5886 0.0146; C 0.9985 0.3740 0.3022; C 0.0429 0.3405 0.1573; C 0.6254 0.8935 0.5054; C 0.8632 0.0434 0.4656; C 0.8609 0.6021 0.1912; C 0.6004 0.5138 0.2025; C 0.6647 0.9650 0.0144; C 0.6665 0.7452 0.9842; C 0.2831 0.8169 0.3105; C 0.3609 0.6363 0.3312; C 0.6404 0.2148 0.3524; C 0.5374 0.1358 0.2022; C 0.1182 0.0790 0.2912; C 0.0551 0.9669 0.1450; C 0.7576 0.8992 0.4699; C 0.7495 0.5868 0.2501; C 0.5844 0.8154 0.0194; C 0.3202 0.7163 0.2655; C 0.6745 0.1969 0.2631; C 0.0509 0.0764 0.2008; C 0.7613 0.7357 0.3674; C 0.4337 0.7507 0.1341; C 0.8726 0.1522 0.2291; H 0.6048 0.6306 0.4838; H 0.7505 0.6486 0.5594; H 0.6579 0.4995 0.4938; H 0.9684 0.6697 0.3798; H 0.8687 0.5157 0.4238; H 0.9740 0.6600 0.4918; H 0.2151 0.7995 0.1308; H 0.0910 0.6362 0.0931; H 0.1709 0.7579 0.0199; H 0.3800 0.5635 0.0207; H 0.1923 0.4973 0.0189; H 0.2800 0.6242 0.9508; H 0.9363 0.3206 0.3521; H 0.9782 0.4613 0.2901; H 0.1118 0.4093 0.3256; H 0.0268 0.4274 0.1371; H 0.1584 0.3734 0.1735; H 0.0054 0.2668 0.1035; H 0.5480 0.7915 0.5118; H 0.5729 0.9402 0.4631; H 0.6536 0.9467 0.5680; H 0.9597 0.0499 0.4409; H 0.8933 0.0951 0.5290; H 0.8160 0.0941 0.4232; H 0.9687 0.6579 0.2237; H 0.8483 0.6556 0.1359; H 0.8502 0.5049 0.1678; H 0.5197 0.4928 0.2463; H 0.5860 0.4192 0.1722; H 0.5820 0.5745 0.1532; H 0.7700 0.0024 0.0513; H 0.6779 0.9904 0.9483; H 0.6062 0.0158 0.0401; H 0.6076 0.6373 0.9844; H 0.6876 0.7705 0.9189; H 0.7689 0.7747 0.0235; H 0.2491 0.8740 0.2654; H 0.3767 0.8870 0.3517; H 0.1979 0.7683 0.3506; H 0.3701 0.5522 0.3005; H 0.2813 0.5980 0.3760; H 0.4637 0.6992 0.3673; H 0.7363 0.2613 0.3981; H 0.5735 0.1184 0.3751; H 0.5823 0.2766 0.3527; H 0.5614 0.1318 0.1368; H 0.4752 0.1936 0.2051; H 0.4721 0.0341 0.2180; H 0.1147 0.1579 0.3316; H 0.2299 0.0966 0.2919; H 0.0607 0.9840 0.3191; H 0.9928 0.8702 0.1691; H 0.0113 0.9674 0.0792; H 0.1646 0.9793 0.1445; H 0.8084 0.8528 0.5138; H 0.7585 0.5245 0.3013; H 0.4825 0.7838 0.9792; H 0.2256 0.6470 0.2242; H 0.7409 0.2951 0.2415; H 0.1165 0.1710 0.1749"}, "gas": {"Gd(iPr-guan)3": {"search": "The learned potential OrbMol-v2 relaxed 40 shaken starts, with any groups turned, and no other isomer tried. DFT relaxed the shape that it has in the crystal's start, and the potential's lowest. They ended within 0.3 kJ/mol.", "ligand_atoms_at_bonding_distance": "Gd has 6 N", "dipole_D": 0.03, "symmetry_within_0.3_Å": {"symmetry_number": 6, "is_chiral": true}, "lowest_modes_cm-1": "30 30 36 41 43 43 45 47 47 53 53 55", "structure_Å": "Gd 0.000 0.000 0.000; N -2.825 0.201 -3.151; N 2.944 3.021 0.401; N -0.119 -3.221 2.750; N -2.224 0.406 -0.836; N -0.608 -0.205 -2.323; N 2.268 0.794 -0.188; N 0.683 2.235 0.590; N -0.488 -0.920 2.174; N 0.369 -2.309 0.583; C -3.769 1.290 -3.262; C -2.899 -0.817 -4.176; C 3.012 3.870 1.570; C 3.937 3.260 -0.622; C -1.259 -3.450 3.609; C 0.979 -4.154 2.882; C -4.000 1.401 0.531; C -3.694 -1.101 0.435; C 0.882 -1.180 -4.010; C 0.910 1.299 -3.540; C 3.626 -0.758 1.152; C 4.034 -0.476 -1.321; C -0.785 3.810 1.764; C -0.725 3.735 -0.757; C -1.727 0.312 3.894; C 0.789 0.445 3.772; C -0.906 -3.620 -1.062; C 1.596 -3.868 -0.859; C -3.590 0.217 -0.347; C 0.040 0.035 -3.613; C 3.606 0.223 -0.029; C 0.093 3.573 0.533; C -0.442 -0.448 3.558; C 0.293 -3.600 -0.103; C -1.891 0.134 -2.109; C 1.970 2.022 0.269; C -0.079 -2.156 1.840; H -3.584 2.023 -2.467; H -4.821 0.950 -3.192; H -3.647 1.800 -4.239; H -2.177 -1.614 -3.959; H -2.692 -0.417 -5.188; H -3.913 -1.263 -4.195; H 2.249 3.562 2.296; H 2.858 4.940 1.327; H 4.006 3.776 2.050; H 3.754 2.598 -1.477; H 3.872 4.308 -0.975; H 4.970 3.093 -0.259; H -2.045 -2.719 3.383; H -1.003 -3.375 4.684; H -1.668 -4.465 3.433; H 1.351 -4.156 3.925; H 0.687 -5.192 2.628; H 1.803 -3.850 2.224; H -3.942 2.350 -0.026; H -3.328 1.478 1.400; H -5.029 1.279 0.906; H -3.481 -1.956 -0.226; H -4.706 -1.233 0.854; H -2.964 -1.113 1.261; H 0.263 -2.088 -4.078; H 1.664 -1.360 -3.255; H 1.375 -1.020 -4.981; H 0.285 2.182 -3.339; H 1.446 1.465 -4.490; H 1.649 1.206 -2.727; H 2.866 -1.544 1.007; H 4.615 -1.236 1.254; H 3.400 -0.231 2.092; H 4.037 0.224 -2.171; H 5.042 -0.909 -1.222; H 3.334 -1.293 -1.558; H -0.204 3.710 2.694; H -1.601 3.071 1.794; H -1.235 4.815 1.741; H -0.071 3.647 -1.638; H -1.219 4.721 -0.790; H -1.496 2.950 -0.820; H -2.615 -0.325 3.757; H -1.833 1.186 3.232; H -1.714 0.672 4.935; H 1.713 -0.132 3.611; H 0.810 0.851 4.798; H 0.779 1.286 3.059; H -1.847 -3.511 -0.501; H -0.947 -4.567 -1.625; H -0.834 -2.785 -1.779; H 1.763 -3.083 -1.614; H 2.461 -3.870 -0.177; H 1.560 -4.838 -1.379; H -4.298 0.148 -1.192; H -0.715 0.208 -4.401; H 4.341 1.017 0.198; H 0.883 4.345 0.514; H -0.348 -1.300 4.255; H 0.138 -4.417 0.625"}}}, "run_times": ["r²SCAN single point on a molecule, to choose its spin, in VASP (97 atoms): 144 s on 32 vCPUs (AMD EPYC).", "rev-vdW-DF2 relaxation of a crystal and its cell in VASP (194 atoms): 1,447 s on 16 vCPUs (Intel Xeon).", "rev-vdW-DF2 force constants of a crystal by finite differences in VASP, 8 runs (194 atoms): 3,605 to 7,103 s each on 16 vCPUs (AMD EPYC).", "phonons and free energies from the force constants, in Phonopy (194 atoms): 9 s on 4 vCPUs (Intel Xeon).", "single points on a crystal, up to r²SCAN+rVV10, in VASP (194 atoms): 1,072 s on 16 vCPUs (AMD EPYC).", "single points on a crystal, up to PBE0, in VASP (194 atoms): 7,105 s on 16 vCPUs (AMD EPYC).", "rev-vdW-DF2 single point on a molecule in its crystal's shape, in VASP (97 atoms): 216 s on 32 vCPUs (AMD EPYC).", "a search of a molecule's shapes, with the learned potential OrbMol-v2 (97 atoms): 1,043 s on 8 vCPUs (AMD EPYC).", "rev-vdW-DF2 relaxation of a molecule in VASP, 2 runs (97 atoms): 1,322 to 1,759 s each on 32 vCPUs (AMD EPYC).", "rev-vdW-DF2 force constants of a molecule by finite differences in VASP, 6 runs (97 atoms): 1,220 to 2,127 s each on 32 vCPUs (AMD EPYC, Intel Xeon).", "single points on a molecule, up to r²SCAN+rVV10, in VASP (97 atoms): 587 s on 32 vCPUs (AMD EPYC).", "single points on a molecule, up to PBE0, in VASP (97 atoms): 1,989 s on 32 vCPUs (AMD EPYC)."]}